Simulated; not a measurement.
{"material": "amorphous Ge₂₂Te₅₅Se₂₃", "family": "selector and phase-change alloys", "design": {"base": "Te", "second": "Se", "second_percent": 23, "third": "Ge", "third_percent": 22, "fourth": null, "fourth_percent": 0}, "nominal_atomic_percent": {"Ge": 22.0, "Se": 23.0, "Te": 55.0}, "method": "One cell of this glass, which learned potentials quenched from the melt and DFT then relaxed. One cell's values scatter about the glass's. The melts were cooled under a load, which was chosen to bring six trial glasses near their measured densities. So fast a quench leaves more disorder than a real glass has, and the composition may really crystallise or unmix. VASP then calculated the cells in r²SCAN+rVV10 at one k-point, without spin. A cell counts as relaxed if no force is over 0.15 eV/Å. A learned potential proposes how the ions follow a strain or a field, and directions in which it slides are pinned. That can leave one cell's modulus a fifth too high. The moduli are Voigt's averages, an upper bound. Neighbours are counted within 0.4 Å of the sum of their covalent radii but not across four-membered rings, and their means are over the atoms. The mean bond length averages each kind of bond's median. The formation energy is from the elements' crystals and molecules, whose runs had their own cutoff and k-meshes, with no correction. The electrons' responses are plain r²SCAN's. The spectrum is of independent electrons on a finer mesh, with the empty bands raised by HSE06's shift. Tauc's line is fitted where α is 100,000 to 400,000 per cm. The index is at 1550 nm, from that spectrum alone. The index leaves out the defects' absorption, below the Tauc gap or under 0.25 eV in r²SCAN. A nearly gapless cell's index can be a fifth from the others'.", "check_against_measurements": {"summary": "Against measurements on chalcogenide films and glasses, this method's mean error, and its root-mean-square error in a change, were: density 3% low and 4% (32 cases, and 1 with no value); Young's modulus 14% low and 20% (32 cases); index 7% high and 11% (18 cases); dielectric constant κ 4% high and 24% (8 cases, and 2 with no value); Tauc gap 22% low and 29% (27 cases). Over amorphous materials of all sorts, they were 1% high and 2% for 50 bond lengths, and 1% high and 13% for 53 coordination numbers. Between like materials the Tauc gap did no better than predicting no change. There were too few cases to judge dielectric constant κ. No formation energy or thermal conductivity was compared.", "properties": {"density": {"bar": "met", "least_change_taken_as_resolved": "10%"}, "Young's modulus": {"bar": "missed, with an error in a change of 20%, against a bar of 13% and 44% for predicting no change", "least_change_taken_as_resolved": "22%"}, "refractive index": {"bar": "missed, with an error in a change of 11%, against a bar of 3.5% and 22% for predicting no change", "least_change_taken_as_resolved": "13%"}, "mean bond length": {"bar": "missed, with an error in a change of 2.7% among films, against a bar of 2% and 22% for predicting no change", "least_change_taken_as_resolved": "4%"}, "mean coordination number": {"bar": "missed, with an error in a change of 13% (15% among films), against a bar of 10% and 69% for predicting no change", "least_change_taken_as_resolved": "17%"}}, "failed": {"Tauc gap, between like materials": "an error in a change of 29%, against a bar of 9% and 24% for predicting no change"}}, "atoms_in_the_cell": {"Ge": 22, "Se": 23, "Te": 55}, "density_g_per_cm3": 5.099, "youngs_modulus_gpa": 18.443, "mean_coordination": 2.52, "mean_bond_length_angstrom": 2.598, "formation_energy_ev_per_atom": -0.027, "static_dielectric_constant": 21.134, "refractive_index": 3.549, "tauc_gap_ev": 0.912, "bulk_modulus_gpa": 14.949, "shear_modulus_gpa": 7.124, "electronic_dielectric_constant": 12.366, "hse06_gap_between_levels_at_gamma_ev": 0.983, "failures": [], "structure_from_the_learned_potential": {"cubic_cell_side_angstrom": 15.01, "positions_angstrom": {"Ge": [[0.771, 13.351, 3.312], [9.027, 13.532, 0.47], [5.378, 4.25, 8.302], [0.181, 14.483, 6.588], [3.222, 9.888, 10.78], [13.33, 13.355, 9.837], [1.824, 10.942, 7.869], [10.449, 3.512, 5.365], [1.598, 14.809, 10.134], [0.704, 10.702, 0.789], [11.653, 6.035, 4.049], [9.902, 1.193, 2.534], [0.977, 1.705, 1.229], [1.365, 8.7, 13.508], [7.982, 3.351, 13.266], [1.512, 2.664, 12.545], [3.518, 7.461, 7.936], [4.491, 2.85, 14.828], [9.672, 13.196, 9.38], [1.692, 4.374, 8.814], [10.235, 2.306, 13.827], [11.758, 0.56, 7.251]], "Se": [[12.516, 3.805, 4.156], [8.719, 2.363, 4.233], [2.243, 12.268, 1.777], [1.534, 8.455, 0.862], [12.458, 0.55, 9.511], [0.773, 11.009, 13.439], [13.433, 0.702, 5.537], [4.598, 9.419, 8.846], [10.817, 2.713, 7.54], [2.609, 6.327, 9.812], [2.996, 1.015, 11.62], [8.185, 0.708, 0.976], [1.011, 9.984, 9.984], [14.247, 11.827, 4.158], [14.964, 13.767, 11.488], [7.089, 2.952, 7.469], [3.57, 8.418, 12.59], [3.405, 2.884, 8.095], [4.976, 6.047, 6.71], [14.543, 0.128, 2.319], [2.059, 14.187, 5.157], [0.724, 1.031, 8.287], [7.198, 5.269, 14.446]], "Te": [[11.023, 14.001, 3.512], [5.962, 4.233, 1.51], [7.613, 12.742, 13.456], [3.009, 9.304, 4.224], [6.059, 1.629, 13.127], [14.676, 4.687, 7.162], [6.113, 0.234, 6.728], [11.395, 9.913, 7.917], [3.366, 13.214, 9.047], [11.67, 3.748, 12.171], [2.902, 4.542, 13.655], [3.345, 0.737, 0.817], [8.666, 9.427, 10.998], [7.426, 11.952, 9.878], [8.432, 4.51, 10.92], [12.76, 6.837, 14.707], [10.44, 6.391, 1.737], [4.125, 7.046, 3.142], [1.573, 8.212, 6.319], [0.039, 3.52, 10.627], [9.919, 7.819, 9.135], [9.244, 9.189, 14.517], [14.985, 6.704, 12.473], [11.419, 9.585, 5.161], [11.458, 2.754, 1.099], [7.775, 11.159, 5.939], [1.057, 4.077, 2.35], [10.46, 6.116, 12.97], [14.581, 1.908, 14.076], [6.875, 8.58, 6.177], [14.217, 12.23, 7.562], [9.884, 9.137, 2.247], [5.295, 12.621, 14.911], [5.378, 12.569, 5.826], [5.981, 10.591, 1.747], [8.809, 12.364, 2.807], [11.457, 11.843, 10.833], [4.81, 3.23, 4.284], [4.013, 12.236, 11.58], [11.577, 13.652, 14.943], [2.066, 3.403, 4.785], [9.729, 5.956, 5.785], [13.461, 7.839, 4.417], [13.293, 10.813, 1.75], [13.795, 7.18, 8.041], [9.027, 0.681, 9.964], [5.771, 5.328, 10.664], [6.508, 8.501, 0.018], [5.392, 0.58, 3.975], [10.7, 14.972, 12.7], [12.413, 9.539, 14.191], [6.774, 7.893, 3.403], [12.704, 7.115, 10.561], [6.442, 14.756, 9.834], [10.267, 13.481, 6.813]]}}, "structure_relaxed_by_dft": {"cubic_cell_side_angstrom": 15.033, "positions_angstrom": {"Ge": [[0.91, 13.316, 3.519], [9.332, 13.5, 0.441], [5.336, 4.22, 8.301], [0.184, 14.49, 6.709], [3.136, 9.813, 10.798], [13.272, 13.299, 9.886], [1.827, 10.924, 7.892], [10.416, 3.351, 5.425], [1.501, 14.785, 10.258], [0.831, 10.811, 0.948], [11.578, 5.684, 3.754], [9.938, 1.045, 2.63], [1.004, 1.586, 1.289], [1.416, 8.773, 13.677], [7.991, 3.465, 13.302], [1.486, 2.638, 12.593], [3.441, 7.419, 7.931], [4.533, 2.871, 14.914], [9.576, 13.198, 9.308], [1.623, 4.342, 8.844], [10.275, 2.552, 13.955], [11.763, 0.503, 7.287]], "Se": [[12.532, 3.538, 4.28], [8.701, 2.11, 4.341], [2.42, 12.314, 1.96], [1.557, 8.503, 1.011], [12.401, 0.472, 9.556], [1.029, 11.114, 13.635], [13.493, 0.682, 5.613], [4.516, 9.385, 8.867], [10.784, 2.645, 7.621], [2.5, 6.326, 9.816], [2.963, 1.008, 11.638], [8.307, 0.579, 0.982], [0.931, 9.973, 9.994], [14.497, 11.695, 4.331], [14.88, 13.722, 11.582], [7.029, 2.907, 7.444], [3.495, 8.291, 12.596], [3.359, 2.848, 8.168], [4.93, 6.02, 6.722], [14.659, 0.0, 2.439], [2.129, 14.299, 5.347], [0.631, 1.016, 8.435], [7.079, 5.37, 14.367]], "Te": [[11.228, 13.936, 3.496], [5.997, 4.333, 1.518], [7.825, 12.656, 13.498], [3.228, 9.432, 4.301], [6.121, 1.662, 13.197], [14.639, 4.667, 7.162], [5.955, 0.221, 6.843], [11.348, 9.906, 7.546], [3.304, 13.228, 9.141], [11.725, 4.177, 12.426], [2.919, 4.501, 13.672], [3.422, 0.721, 0.857], [8.665, 9.523, 10.674], [7.309, 11.975, 9.822], [8.462, 4.566, 10.916], [12.654, 7.922, 14.571], [10.527, 5.438, 1.367], [4.307, 7.211, 3.077], [1.617, 8.217, 6.194], [15.021, 3.597, 10.738], [9.981, 7.835, 8.877], [8.992, 9.463, 14.553], [14.748, 7.051, 12.682], [11.167, 9.327, 4.87], [11.614, 2.541, 1.253], [7.674, 11.242, 5.887], [0.99, 3.985, 2.333], [10.513, 6.632, 12.959], [14.663, 1.663, 14.117], [6.894, 8.644, 6.321], [14.223, 12.223, 7.596], [10.314, 8.312, 1.66], [5.558, 12.718, 0.034], [5.215, 12.53, 5.946], [6.139, 10.757, 1.979], [9.123, 12.248, 2.728], [11.352, 11.729, 10.703], [4.846, 3.192, 4.184], [4.008, 12.154, 11.59], [11.868, 13.889, 14.826], [2.121, 3.438, 4.753], [9.742, 5.834, 5.601], [13.236, 7.678, 4.08], [13.387, 11.126, 1.728], [13.947, 7.22, 7.926], [8.934, 0.633, 9.984], [5.802, 5.322, 10.636], [6.408, 8.707, 0.158], [5.339, 0.496, 4.067], [10.643, 0.267, 12.698], [12.284, 10.794, 14.084], [6.951, 7.894, 3.623], [12.561, 7.277, 10.333], [6.318, 14.819, 10.047], [10.207, 13.508, 6.731]]}}, "run_times": ["melt and quench on a learned NEP in LAMMPS, and an anneal on PET-MAD-S 1.6, 6 runs (100 atoms): 717 to 1,240 s each on 4 vCPUs (AMD EPYC, Intel Xeon).", "r²SCAN+rVV10 relaxation in VASP, 6 runs (100 atoms): 1,295 to 2,017 s each on 16 vCPUs (AMD EPYC, Intel Xeon).", "r²SCAN response to a field in VASP, 4 runs (100 atoms): 1,516 to 4,209 s each on 16 vCPUs (AMD EPYC, Intel Xeon).", "r²SCAN+rVV10 force constants in VASP, 4 runs (100 atoms): 700 to 1,007 s each on 16 vCPUs (AMD EPYC, Intel Xeon).", "r²SCAN+rVV10 elastic constants in VASP, 6 runs (100 atoms): 1,000 to 2,084 s each on 16 vCPUs (AMD EPYC).", "HSE06 levels in VASP, 4 runs (100 atoms): 172 to 287 s each on 16 vCPUs (AMD EPYC, Intel Xeon).", "r²SCAN optical spectrum in VASP, 4 runs (100 atoms): 640 to 1,107 s each on 16 vCPUs (AMD EPYC, Intel Xeon)."]}